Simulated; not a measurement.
{"formula": "BaCaS2", "space_group": "P4/nmm", "property": "relaxed structure and formation energy", "method": {"name": "r²SCAN+rVV10", "program": "dft"}, "notes": ["A learned potential took the relaxation's first steps, and DFT finished it. No distortion of lower symmetry was looked for, except any that an order of spins or orbitals brings, so the crystal may be unstable against one.", "The hull is built from a list of measured and predicted phases of these elements, in the same method. Most of those were relaxed by a learned potential and then loosely by DFT, which in a few left the potential's cell as it was.", "A label such as S1 counts that element's sites, in the structure's order.", "The formation energy is relative to bcc Ba, fcc Ca and orthorhombic S₈.", "Our list of phases has no other structure of this formula, so none was compared.", "The gap in r²SCAN+rVV10 is typically 20 to 30% too narrow, by our tests."], "structure": {"origin_choice": 2, "cell": {"a": 4.329, "c": 12.019}, "sites": [["Ba", "2c", 0.25, 0.25, 0.1326], ["Ca", "2c", 0.25, 0.25, 0.6167], ["S", "2c", 0.25, 0.25, 0.3873], ["S", "2c", 0.25, 0.25, 0.8584]], "relaxed_in": "r²SCAN+rVV10", "before_relaxation": {"source": "a calculated one from the Open Quantum Materials Database", "space_group": "P4/nmm", "origin_choice": 2, "cell": {"a": 4.365, "c": 12.104}, "sites": [["Ba", "2c", 0.25, 0.25, 0.1335], ["Ca", "2c", 0.25, 0.25, 0.6162], ["S", "2c", 0.25, 0.25, 0.3879], ["S", "2c", 0.25, 0.25, 0.857]]}}, "values": {"formation_energy_eV_per_atom": -2.377, "energy_above_hull_meV_per_atom": 90, "cohesive_energy_eV_per_atom": 5.03, "band_gap_eV": 2.45, "gap_is_direct": true, "least_direct_gap_eV": 2.45, "density_g_per_cm3": 3.56, "volume_Å3_per_atom": 28.15, "magnetic_order": "none", "dimensions_of_bonding": 3, "is_polar": false, "nearest_neighbours_Å": {"Ca–S": 2.76, "Ba–S": 3.06}, "neighbours": {"Ba": "6 S (5 at 3.06 and 1 at 3.30 Å) [BaS₆ octahedron]", "Ca": "6 S (1 at 2.76, 1 at 2.90 and 4 at 3.06 Å) [CaS₆ octahedron, uneven bonds]", "S1": "5 Ca (1 at 2.76 and 4 at 3.06 Å) and 1 Ba at 3.06 Å", "S2": "1 Ca at 2.90 Å and 5 Ba (4 at 3.06 and 1 at 3.30 Å)"}, "lowest_mixture_of_other_formulas": [{"formula": "BaS", "space_group": "Fm-3m", "share_of_atoms": 0.5, "formation_energy_eV_per_atom": -2.448, "structure_is_from": "the Materials Project"}, {"formula": "CaS", "space_group": "Fm-3m", "share_of_atoms": 0.5, "formation_energy_eV_per_atom": -2.485, "structure_is_from": "the Materials Project"}], "energy_above_that_mixture_meV_per_atom": 90}, "notes_on_the_results": {"notes": ["Through its 6 S, Ba shares edges with 8 Ba and 4 Ca, and corners with 4 Ba (Ba–S–Ba 176°) and 2 Ca. Through its 6 S, Ca shares edges with 4 Ba and 8 Ca, and corners with 2 Ba and 4 Ca (Ca–S–Ca 178°).", "No moments survive from a start with parallel spins.", "The band gap is direct, at Γ."], "on_the_method": {"known_error": "On compounds with a large volume per atom in our tests, it missed measured formation enthalpies by 0.06 eV per atom and volumes by 1.7% on average. Its competing phases and elements may have used any of our builds. Put on one zero, their energies agreed within 0.13 meV per atom in nine of ten, but about one magnetic run in fifty ended in another state."}}, "run_times": {"relaxation_and_ground_state": ["The learned potential PET-MAD, first guess at the structure, which DFT may not use (8 atoms): 16 s on 4 vCPUs (AMD EPYC).", "r²SCAN+rVV10 single point, 2 runs (8 atoms): 8 s (36 k-points, spin-polarised) and 8 s (243 k-points) on 4 vCPUs (AMD EPYC).", "r²SCAN+rVV10 relaxation (8 atoms, 36 k-points, 5 steps): 14 s on 4 vCPUs (AMD EPYC).", "r²SCAN+rVV10 single point with band energies, 4 runs (8 atoms, 50 k-points): from 4 s (bands at 6 k-points) to 9 s (bands at 40 k-points) on 4 vCPUs (AMD EPYC), summing to 24 s.", "Together these used 4.7 vCPU-minutes."]}}